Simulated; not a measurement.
{"material": "amorphous Hf₂Si₂O₅N₂", "defect": "H in place of O", "method": "These results are calculated by density functional theory, in the hybrid HSE06 unless a key names another functional. The film is modelled by 6 periodic cells, with no surface, which were chosen from 12 for a low energy, a wide gap and few dangling bonds. First the learned potential PET-MAD-S 1.6 quenched them from the melt at about 70 K/ps, with springs to keep hot anions from pairing. r²SCAN then aged each by keeping whichever of over 100 local disturbances lowered it, and r²SCAN+rVV10 relaxed it to zero stress. Plain r²SCAN then relaxed its atoms once more. Each site is a random O atom of a cell. The film only relaxes about the defect, and isn't melted or annealed with it, so an impurity that was there during growth may be bonded otherwise. Our plane-wave PAW DFT code relaxed each charge at fixed volume and spin, first in r²SCAN (500 eV) from distorted starts and from the neighbouring charges' structures, and then in HSE06 (450 eV) from the best of those, at Γ. Spin–orbit coupling and zero-point motion are left out. Charged cells have Kumagai and Oba's correction, and vertical levels that of Gake et al., both in our own code, with the film's dielectric constants from perturbation theory in r²SCAN, at Γ in one to three of its cells.", "known_error": "In our tests, mostly on vacancies, H and main-group guests in oxides and nitrides, a site's thermodynamic level in HSE06 moved by 0.05 eV in VASP at the same structures (root mean square), by 0.2 in a cell four times as large, and by 0.2 with 60% more starts, which moved a mean of six sites by 0.1. Most hardly moved, and a few by 1 eV or more. Those starts moved HSE06's vertical levels by 0.4 eV, and formation energies in both HSE06 and r²SCAN by 0.2, apart from two sites in Si₃N₄. Where we compared them, HSE06's gaps of such cells lay from about 1.5 eV under measured ones (SiO₂ and AlN) to about 1 over (Nb₂O₅), so whether a level near an edge is in a real film's gap isn't settled.", "check_against_measurements": "We found no measured level of an identified defect in an amorphous nitride. In HSE06, eleven vertical levels in amorphous oxides were 0.9 eV from measured absorption, photoemission and detrapping energies (root mean square), which misses our bar of 0.6, though an absorption also has the attraction that these leave out. The error in a change was 1.2 eV, against 2.1 for predicting none. HSE06's thermodynamic levels in two silicate glasses failed against redox potentials in melts: under 80% of pairs were in order, and changes were worse than predicting none. A melt compensates each charge and these cells don't, and the errors follow the defect's charge, by about 1 eV for each unit.", "definitions": "A level is the Fermi level at which two relaxed charges are equal in energy, whatever barrier lies between them. A vertical level keeps the atoms of its first charge, and has no attraction between electron and hole. Each method's edges are its own highest filled and lowest empty levels of the same cell with nothing added. They can be tail states, and they and the film's own traps can lie on the miscoordinated atoms that a fast quench leaves. U is the level at which a charge gains an electron less that at which it loses one. It is given only at sites where every carrier is on or beside the defect, so its mean needn't be the difference of the mean levels. A carrier counts as spread if under about half of it lies in a sphere of 15 atoms' volume. So small a cell can't hold a shallow, hydrogen-like state. A state with no unpaired electron is spin-restricted. Each method has its own state of each charge, which is the lowest that it found, except that one with a spread carrier has to be 0.7 eV lower to count, and one with a carrier trapped elsewhere 0.5 eV. Charges that weren't tried can be lower, as the film itself can trap further carriers. A bond is any contact within 0.45 Å of the covalent radii's sum that no third atom bridges at over 80°. Formation energies have the Fermi level at the method's own valence edge, and exchange atoms with H₂ molecules and O₂ molecules. They leave out what the glass itself gained, where undoing the defect shows a gain. An atom's spin or share is that in its Voronoi cell.", "charges_tried": ["+1", "0", "−1"], "site": "6 of 6", "place_angstrom": [1.47, 3.31, 10.19], "bonds_of_the_O_that_was_there_in_r2scan": "Si at 1.63, Hf at 2.19, Hf at 2.43 Å", "the_host_cells_atoms_by_number_of_bonds_in_r2scan": {"Hf": {"5": 5, "6": 11, "7": 4}, "N": {"3": 12, "4": 8}, "O": {"2": 18, "3": 31, "4": 1}, "Si": {"4": 18, "5": 2}}, "structure_before_relaxing_made_from_the_r2scan_host": {"lattice_angstrom": [[11.024, -0.077, -0.093], [-0.079, 11.324, 0.432], [-0.09, 0.417, 10.899]], "positions_angstrom": {"Hf1": [6.09, 1.53, 8.98], "Hf2": [8.43, 10.49, 3.09], "Hf3": [1.58, 3.59, 2.9], "Hf4": [5.06, 10.51, 1.46], "Hf5": [4.3, 9.34, 9.01], "Hf6": [10.62, 0.95, 1.78], "Hf7": [9.83, 2.17, 5.11], "Hf8": [8.04, 10.81, 10.85], "Hf9": [10.64, 4.67, 10.72], "Hf10": [9.04, 4.27, 2.69], "Hf11": [8.97, 3.08, 8.25], "Hf12": [4.2, 6.08, 1.06], "Hf13": [1.22, 7.35, 8.74], "Hf14": [5.39, 2.86, 1.69], "Hf15": [4.66, 0.62, 5.71], "Hf16": [7.58, 7.58, 1.77], "Hf17": [5.88, 6.02, 4.32], "Hf18": [6.83, 9.03, 6.54], "Hf19": [0.62, 0.16, 7.28], "Hf20": [3.32, 4.26, 9.53], "N21": [4.47, 4.18, 0.36], "N22": [9.35, 8.42, 0.52], "N23": [6.38, 4.64, 5.89], "N24": [2.34, 3.89, 4.8], "N25": [6.11, 8.58, 8.34], "N26": [2.77, 8.55, 7.94], "N27": [10.35, 4.59, 8.78], "N28": [3.22, 1.87, 6.71], "N29": [10.28, 10.21, 2.36], "N30": [0.1, 7.03, 10.56], "N31": [4.55, 11.36, 8.29], "N32": [3.53, 11.46, 4.35], "N33": [8.59, 0.63, 0.89], "N34": [2.95, 11.33, 1.57], "N35": [6.99, 7.4, 5.27], "N36": [7.08, 9.57, 1.71], "N37": [0.62, 6.29, 7.1], "N38": [1.99, 0.59, 9.16], "N39": [8.11, 6.02, 3.23], "N40": [8.09, 1.12, 8.86], "O41": [8.86, 3.36, 10.31], "O42": [8.59, 8.53, 3.56], "O43": [5.82, 3.94, 3.45], "O44": [9.76, 11.42, 6.86], "O45": [5.31, 10.02, 5.45], "O46": [4.89, 7.45, 10.23], "O47": [0.99, 9.53, 0.45], "O48": [0.25, 1.16, 10.98], "O49": [2.34, 5.95, 9.48], "O50": [0.98, 5.07, 1.56], "O51": [7.14, -0.26, 6.49], "O52": [7.63, 3.17, 1.69], "O53": [4.08, 6.22, 5.09], "O54": [8.42, 1.95, 6.56], "O55": [4.57, 9.25, 2.95], "O56": [1.57, 3.82, 7.44], "O57": [10.68, 3.61, 3.78], "O58": [8.69, 10.21, 8.87], "O59": [9.91, 6.76, 5.06], "O60": [10.83, 1.75, 8.39], "O61": [9.41, 0.84, 3.57], "O62": [9.27, 7.57, 8.9], "O63": [6.63, 5.94, 8.47], "O64": [1.45, 6.4, 4.51], "O65": [0.75, 8.58, 5.9], "O66": [3.11, 8.83, 5.13], "O67": [4.48, 4.62, 7.97], "O68": [5.93, 1.95, 5.16], "O69": [11.08, 9.4, 8.26], "O70": [7.42, 7.37, 10.6], "O71": [0.76, 1.85, 5.85], "O72": [6.83, 3.38, 8.17], "O73": [10.47, 2.99, 1.45], "O74": [3.44, 2.48, 2.37], "O75": [6.36, 2.54, 10.73], "O76": [8.83, 8.86, 6.69], "O77": [1.34, 1.47, 2.88], "O78": [6.04, 11.15, 10.55], "O79": [9.16, 5.91, 11.56], "O80": [8.17, 3.26, 4.29], "O81": [3.55, 10.05, 10.79], "O82": [10.08, 3.82, 6.45], "O83": [5.72, 6.71, 2.21], "O84": [4.07, 2.23, 9.29], "O85": [0.35, 7.68, 2.18], "O86": [5.6, 0.86, 1.91], "O87": [3.16, 5.25, 2.84], "O88": [2.58, 7.16, 0.89], "O89": [2.0, 10.73, 6.64], "Si90": [8.4, 0.37, 7.3], "Si91": [9.38, 7.33, 10.55], "Si92": [3.4, 1.16, 8.24], "Si93": [4.08, 9.84, 4.34], "Si94": [0.16, 4.71, 7.44], "Si95": [0.42, 7.02, 5.6], "Si96": [2.19, 9.13, 6.43], "Si97": [6.04, 4.7, 7.55], "Si98": [2.03, 2.91, 6.14], "Si99": [2.28, 10.51, 0.27], "Si100": [2.82, 5.51, 4.44], "Si101": [0.88, 1.87, 9.71], "Si102": [1.08, 6.67, 1.13], "Si103": [9.5, 8.98, 8.13], "Si104": [6.31, 7.25, 9.37], "Si105": [10.78, 8.97, 1.37], "Si106": [2.92, 0.9, 2.57], "Si107": [7.98, 2.14, 0.44], "Si108": [8.48, 7.16, 4.46], "Si109": [6.6, 3.36, 4.82], "H110": [1.47, 3.31, 10.19]}}, "gap_in_hse06_ev": 4.27, "gap_in_r2scan_ev": 3.34, "levels": [{"charges": "+1/0", "above_valence_edge_in_hse06_ev": 3.83, "below_conduction_edge_in_hse06_ev": 0.45, "above_valence_edge_in_r2scan_ev": 3.16, "notes_on_hse06": ["Here the spin changes on the atoms beside the H, and hardly on the H itself."]}, {"charges": "0/−1", "above_valence_edge_in_hse06_ev": 1.93, "below_conduction_edge_in_hse06_ev": 2.34, "above_valence_edge_in_r2scan_ev": 1.48, "notes_on_hse06": ["Here the spin changes on the atoms beside the H, and hardly on the H itself."]}, {"charges": "+1/−1", "above_valence_edge_in_hse06_ev": 2.88, "below_conduction_edge_in_hse06_ev": 1.39, "above_valence_edge_in_r2scan_ev": 2.32}], "vertical_levels": [{"from_charge": "0", "to_charge": "+1", "above_valence_edge_in_hse06_ev": 2.66, "below_conduction_edge_in_hse06_ev": 1.61}], "u_by_charge_in_hse06_ev": {"0": -1.9}, "states_in_hse06": [{"charge": "+1", "unpaired_electrons": 0, "lowest_of_the_charges_tried_at_fermi_levels": "below 2.88 eV", "formation_energy_in_hse06_ev": 2.32, "formation_energy_in_r2scan_ev": 3.04, "correction_included_in_hse06_ev": 0.02, "bonds_of_the_added_H": "Hf at 1.97, Hf at 2.06, Hf at 2.51 Å", "other_minima": [{"uncorrected_energy_over_this_in_hse06_ev": 0.08, "unpaired_electrons": 0}], "unpaired_electrons_tried_in_either_method": [0], "starts": {"HSE06": 2, "r²SCAN": 11}, "largest_force_ev_per_angstrom": 0.042, "relaxed_positions_of_atoms_that_moved_over_0.15_angstrom": {"Hf1": [5.97, 1.3, 8.98], "Hf2": [8.48, 10.4, 3.62], "Hf3": [1.67, 3.62, 2.67], "Hf6": [10.48, 1.09, 1.59], "Hf7": [9.96, 2.35, 4.87], "Hf8": [8.16, 10.79, 11.36], "Hf9": [11.24, 4.91, 10.74], "Hf10": [9.23, 4.47, 2.44], "Hf11": [8.68, 2.61, 8.02], "Hf15": [4.63, 0.62, 5.56], "Hf18": [6.73, 8.94, 6.45], "Hf19": [0.43, 0.09, 7.18], "N22": [9.33, 8.26, 0.81], "N24": [2.52, 3.71, 4.58], "N27": [11.77, 3.47, 9.24], "N28": [3.26, 1.74, 6.56], "N29": [9.99, 10.38, 2.14], "N30": [0.21, 7.26, 10.7], "N33": [8.74, 1.0, 0.44], "N36": [7.19, 9.59, 2.19], "N37": [0.32, 5.91, 7.62], "N38": [1.85, 0.66, 8.97], "N39": [8.39, 6.3, 3.1], "N40": [7.59, 0.78, 7.87], "O41": [8.76, 3.54, 9.77], "O42": [9.15, 8.74, 4.3], "O43": [5.98, 3.96, 3.43], "O44": [9.67, 11.67, 6.5], "O45": [4.95, 9.85, 5.68], "O47": [0.88, 9.68, 0.44], "O48": [0.64, 1.36, 11.02], "O49": [2.08, 5.84, 9.69], "O50": [0.77, 5.42, 1.86], "O51": [7.41, -0.43, 5.15], "O52": [7.75, 3.41, 1.43], "O54": [8.14, 2.14, 5.89], "O56": [1.87, 3.86, 7.1], "O57": [10.8, 3.68, 3.63], "O58": [8.76, 10.19, 9.61], "O59": [9.86, 6.43, 5.34], "O60": [10.4, 1.33, 8.47], "O61": [9.47, 1.01, 3.44], "O62": [9.33, 7.61, 9.04], "O64": [1.46, 6.1, 5.0], "O65": [0.69, 8.11, 6.49], "O66": [2.76, 8.74, 5.04], "O68": [5.89, 1.94, 4.93], "O69": [10.92, 9.55, 8.34], "O72": [6.67, 3.2, 8.11], "O73": [10.59, 3.18, 1.22], "O76": [8.56, 9.26, 7.14], "O78": [6.14, 11.12, 10.78], "O79": [9.31, 5.82, 11.33], "O80": [8.33, 3.53, 4.06], "O81": [3.45, 10.17, 10.7], "O82": [10.15, 3.52, 6.89], "O85": [0.53, 8.02, 2.37], "O88": [2.66, 7.26, 0.99], "O89": [1.75, 10.55, 6.58], "Si90": [8.12, 0.48, 6.31], "Si93": [3.85, 9.75, 4.4], "Si94": [0.45, 4.24, 7.76], "Si95": [0.31, 6.58, 6.04], "Si96": [2.09, 8.97, 6.5], "Si98": [2.14, 2.79, 5.9], "Si99": [2.17, 10.67, 0.22], "Si101": [0.63, 1.86, 9.51], "Si102": [1.15, 6.94, 1.32], "Si103": [9.33, 9.17, 8.53], "Si107": [8.0, 2.47, 0.1], "Si108": [8.67, 7.19, 4.55], "Si109": [6.82, 3.28, 4.82], "H110": [1.83, 4.08, 11.52]}}, {"charge": "0", "unpaired_electrons": 1, "carriers": "on or beside the defect", "formation_energy_in_hse06_ev": 6.15, "formation_energy_in_r2scan_ev": 6.2, "bonds_of_the_added_H": "Hf at 1.98, Hf at 2.03 Å", "atoms_with_most_spin": [{"atom": "Hf9", "spin": 0.42, "from_the_added_atom_angstrom": 2.0, "bonds": "H at 1.98, O at 2.11, N at 2.17, O at 2.23, O at 2.26, N at 2.28, O at 2.43 Å"}, {"atom": "Hf13", "spin": 0.1, "from_the_added_atom_angstrom": 4.3, "bonds": "N at 2.05, O at 2.07, N at 2.15, N at 2.15, O at 2.48, O at 2.59, O at 2.68 Å"}], "other_minima": [{"uncorrected_energy_over_this_in_hse06_ev": -0.36, "unpaired_electrons": 1, "carriers": "some trapped elsewhere in the film"}], "unpaired_electrons_tried_in_either_method": [1], "starts": {"HSE06": 2, "r²SCAN": 21}, "largest_force_ev_per_angstrom": 0.052, "relaxed_positions_of_atoms_that_moved_over_0.15_angstrom": {"Hf1": [5.98, 1.42, 9.09], "Hf2": [8.53, 10.43, 3.41], "Hf3": [1.65, 3.6, 2.73], "Hf4": [5.03, 10.53, 1.61], "Hf6": [10.55, 1.11, 1.64], "Hf7": [9.92, 2.3, 4.97], "Hf8": [8.14, 10.82, 11.18], "Hf9": [11.29, 4.94, 10.82], "Hf10": [9.26, 4.49, 2.54], "Hf11": [8.73, 2.84, 8.17], "Hf13": [1.06, 7.38, 8.84], "Hf15": [4.82, 0.57, 5.6], "Hf19": [0.41, 0.06, 7.28], "N22": [9.37, 8.29, 0.74], "N24": [2.47, 3.72, 4.64], "N27": [11.93, 3.52, 9.31], "N28": [3.32, 1.7, 6.52], "N29": [10.04, 10.39, 2.11], "N30": [0.35, 7.29, 10.87], "N33": [8.73, 0.96, 0.6], "N36": [7.21, 9.59, 2.03], "N37": [0.53, 5.96, 7.46], "N38": [1.92, 0.67, 9.01], "N39": [8.38, 6.31, 3.1], "N40": [7.81, 0.97, 8.35], "O41": [8.84, 3.59, 9.99], "O42": [9.04, 8.8, 4.26], "O43": [5.94, 4.05, 3.41], "O44": [9.58, 11.45, 6.71], "O45": [4.99, 9.79, 5.64], "O47": [0.92, 9.7, 0.44], "O48": [0.66, 1.41, 11.05], "O49": [2.2, 5.93, 9.76], "O50": [0.72, 5.44, 2.05], "O51": [7.07, -0.29, 5.91], "O52": [7.77, 3.41, 1.56], "O54": [8.26, 2.11, 6.18], "O56": [1.92, 3.77, 7.19], "O58": [8.64, 10.01, 9.44], "O59": [9.85, 6.48, 5.3], "O60": [10.49, 1.42, 8.51], "O61": [9.51, 0.95, 3.52], "O62": [9.52, 7.47, 9.09], "O64": [1.44, 6.18, 4.83], "O65": [0.62, 8.21, 6.32], "O66": [2.75, 8.79, 5.04], "O68": [5.98, 1.98, 4.92], "O69": [10.94, 9.47, 8.39], "O70": [7.23, 7.39, 10.65], "O72": [6.69, 3.32, 8.15], "O73": [10.61, 3.17, 1.34], "O76": [8.64, 8.87, 7.07], "O78": [6.12, 11.18, 10.8], "O79": [9.33, 5.87, 11.45], "O80": [8.3, 3.5, 4.18], "O82": [10.21, 3.64, 7.01], "O85": [0.51, 8.09, 2.46], "O88": [2.7, 7.28, 1.26], "O89": [1.71, 10.59, 6.6], "Si90": [8.15, 0.55, 6.75], "Si91": [9.65, 7.31, 10.73], "Si93": [3.88, 9.75, 4.4], "Si94": [0.54, 4.33, 7.84], "Si95": [0.34, 6.66, 5.92], "Si96": [2.03, 9.01, 6.48], "Si98": [2.15, 2.75, 5.95], "Si99": [2.23, 10.67, 0.24], "Si101": [0.73, 1.91, 9.54], "Si102": [1.18, 6.94, 1.52], "Si103": [9.37, 8.99, 8.47], "Si107": [8.04, 2.46, 0.26], "Si108": [8.62, 7.23, 4.54], "H110": [1.91, 4.18, 11.63]}}, {"charge": "−1", "unpaired_electrons": 0, "carriers": "on or beside the defect", "lowest_of_the_charges_tried_at_fermi_levels": "above 2.88 eV", "formation_energy_in_hse06_ev": 8.08, "formation_energy_in_r2scan_ev": 7.68, "correction_included_in_hse06_ev": 0.13, "bonds_of_the_added_H": "Hf at 2.08, Hf at 2.14 Å", "shortest_new_or_shortened_unbridged_contacts_between_the_films_cations": ["Hf20–Si101 at 2.89 Å"], "unpaired_electrons_tried_in_either_method": [0, 2], "starts": {"HSE06": 1, "r²SCAN": 25}, "largest_force_ev_per_angstrom": 0.029, "relaxed_positions_of_atoms_that_moved_over_0.15_angstrom": {"Hf3": [1.48, 3.6, 2.77], "Hf6": [10.62, 1.04, 1.52], "Hf9": [10.54, 4.7, 10.92], "Hf10": [9.07, 4.36, 2.85], "Hf11": [9.08, 2.92, 8.3], "Hf16": [7.48, 7.54, 1.61], "Hf19": [0.74, 0.06, 7.37], "N24": [2.43, 3.71, 4.65], "N27": [10.93, 4.06, 9.02], "N29": [10.11, 10.35, 2.02], "N31": [4.68, 11.43, 8.24], "N33": [8.57, 0.8, 0.85], "N37": [0.4, 6.32, 7.33], "N38": [2.17, 0.2, 9.03], "N39": [8.17, 6.24, 3.17], "O41": [8.81, 3.53, 10.29], "O42": [8.8, 8.86, 3.96], "O44": [9.86, 11.25, 6.95], "O46": [4.66, 7.4, 10.11], "O48": [0.35, 1.98, 10.82], "O50": [0.39, 5.32, 2.06], "O51": [7.28, -0.32, 6.46], "O52": [7.62, 3.32, 1.71], "O53": [4.07, 6.13, 4.93], "O54": [8.55, 1.85, 6.59], "O56": [1.64, 3.96, 7.15], "O60": [10.97, 1.66, 8.27], "O64": [1.42, 6.21, 4.78], "O67": [4.55, 4.44, 7.97], "O69": [11.09, 9.25, 8.34], "O70": [7.11, 7.5, 10.6], "O73": [10.28, 3.09, 1.61], "O76": [8.78, 8.7, 6.8], "O79": [8.98, 6.0, 11.43], "O81": [3.66, 9.93, 10.87], "O82": [10.01, 3.88, 6.65], "O84": [4.16, 2.12, 9.36], "O85": [0.36, 7.91, 2.26], "O87": [2.93, 5.21, 2.75], "O88": [2.46, 7.06, 0.99], "Si90": [8.51, 0.26, 7.32], "Si95": [0.34, 6.94, 5.74], "Si101": [0.94, 2.61, 9.42], "Si102": [0.96, 6.7, 1.35], "Si104": [6.12, 7.27, 9.32], "Si107": [7.94, 2.31, 0.45], "Si108": [8.51, 7.34, 4.48], "H110": [1.44, 4.18, 11.54]}}]}